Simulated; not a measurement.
{"formula": "SrPtSn2", "space_group": "Immm", "property": "plasma frequency and Fermi velocity", "method": {"name": "r²SCAN", "program": "The DFT code and BoltzTraP2 26.3.1", "known_error": "In our tests on 28 metals, its plasma frequencies missed the measured ones by 13% in the median and were mostly too high, most of all in the magnets Fe and FeSn, at 1.7 and 2.6 times the measured."}, "notes": ["BoltzTraP2 interpolated the bands from 4573 irreducible k-points. The sums over the Fermi surface are at 300 K, without spin–orbit coupling. The plasma frequency is Drude's, unscreened. All electrons are taken to have one mean free path λ, which isn't calculated. Correlations that make electrons heavier are left out."], "values": {"plasma_frequency_eV": 3.24, "rms_fermi_velocity_1e5_m_per_s": 5.31, "resistivity_times_mean_free_path_1e-16_ohm_m2": 27.8, "lowest_plasma_frequency_eV": 2.01, "highest_plasma_frequency_eV": 4.38, "resistivity_times_mean_free_path_along_best_axis_1e-16_ohm_m2": 15.9, "resistivity_times_mean_free_path_along_worst_axis_1e-16_ohm_m2": 57.8}, "structure": {"cell": {"a": 4.789, "b": 9.664, "c": 17.607}, "sites": [["Sr", "4g", 0, 0.2422, 0], ["Sr", "4i", 0, 0, 0.2049], ["Pt", "8l", 0, 0.2526, 0.3499], ["Sn", "4i", 0, 0, 0.4155], ["Sn", "4j", 0.5, 0, 0.079], ["Sn", "8l", 0, 0.3436, 0.1969]], "relaxed_in": "r²SCAN", "starting_structure": "a calculated one from the Alexandria database"}, "ground_state": {"method": "r²SCAN", "program": "dft", "energy_above_hull_meV_per_atom": 10, "magnetic_order": "none"}, "notes_on_the_results": {"notes": ["The plasma frequency is 4.38 eV along a, 2.87 along c and 2.01 along b, with a root mean square of 3.24. On their own k-mesh, these sums have 0.36 states per eV and atom at the Fermi level.", "The resistivity times λ is 15.9 × 10⁻¹⁶ Ω m² along a, 35.9 along c and 57.8 along b, with a harmonic mean of 27.8.", "The remaining notes are on the crystal's structure and ground state.", "The crystal lies 10 meV per atom above another structure of this formula, one built by analogy with a form of SrNiSn₂, in space group Cmcm."]}, "run_times": {"this_property": ["r²SCAN single point with band energies, 16 runs (16 atoms, 135 k-points): from 31 s (bands at 98 k-points) to 2.4 min (bands at 915 k-points) on 16 vCPUs, summing to 23 min.", "BoltzTraP2, band interpolation and Boltzmann transport, 5 runs (16 atoms, 8 bands): from 3 s (249 irreducible k-points) to 21 s (1,737 irreducible k-points) on 4 vCPUs (AMD EPYC), summing to 42 s.", "BoltzTraP2, band interpolation and Boltzmann transport (16 atoms, 8 bands, 4,573 irreducible k-points): 61 s on 32 vCPUs (Intel Xeon).", "Together these used 6.7 vCPU-hours."]}}